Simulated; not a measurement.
{"formula": "C13H15BrNO5Re", "space_group": "P-1", "property": "effective masses", "method": {"name": "r²SCAN+rVV10 without spin–orbit coupling or phonons, as the bare bands' conductivity masses, averaged over each edge's carriers at 300 K", "program": "The DFT code and BoltzTraP2 26.3.1"}, "notes": ["A carrier's mass is the harmonic mean over directions.", "The distance to the next band is the least at one k-point, among the states within 0.1 eV of the edge.", "A density-of-states mass gives the effective density of states at 300 K, and can lie under the conductivity mass where a band isn't parabolic.", "Spin–orbit coupling on its heavy atoms can change the masses markedly.", "Values are capped at 50 mₑ. A heavier mass is only rough, and the interpolation's noise can make it far too light.", "Coordinates of k are in the reciprocal axes of the conventional cell.", "The remaining notes are on the crystal's structure and ground state.", "In a crystal of molecules, the gap in r²SCAN+rVV10 was typically 35 to 45% narrower than by G₀W₀ in our tests.", "With spin–orbit coupling a gap in r²SCAN+rVV10 is usually too narrow, so it needn't be nearer the real one than the gap without."], "caution": "Some of these results are doubtful; see the notes after them.", "values": {"electron_mass_mₑ": 13, "electron_masses_by_direction_mₑ": {"at 20° from [110]": 8.1, "at 15° from [1−10]": 12, "at 21° from c": 36}, "electron_density_of_states_mass_mₑ": 6.5, "effective_density_of_conduction_states_at_300_K_per_cm3": 4.1e+20, "conduction_bottom_at": "zone-boundary point k = (0.5, 0.5, 0.5)", "distance_to_the_next_conduction_band_eV": 0.23, "hole_mass_mₑ": 29, "hole_masses_by_direction_mₑ": {"at 10° from the normal to the ac plane": 14, "at 7° from c": 49, "at 2° from the normal to the bc plane": "over 50"}, "hole_density_of_states_mass_mₑ": 14, "effective_density_of_valence_states_at_300_K_per_cm3": 1.3e+21, "valence_top_at": "zone-boundary point k = (0, 0, 0.5)", "distance_to_the_next_valence_band_eV": 0.01}, "structure": {"cell": {"a": 8.89, "b": 9.009, "c": 10.685, "alpha": 75.86, "beta": 67.23, "gamma": 75.43}, "sites": [["N", "2i", 0.1438, 0.0069, 0.1765], ["H", "2i", 0.0497, 0.8604, 0.8856], ["H", "2i", 0.0775, 0.3748, 0.0183], ["H", "2i", 0.2361, 0.7473, 0.717], ["H", "2i", 0.3382, 0.4884, 0.7802], ["H", "2i", 0.2691, 0.3483, 0.3677], ["H", "2i", 0.3047, 0.731, 0.5425], ["H", "2i", 0.3109, 0.6463, 0.3384], ["H", "2i", 0.3614, 0.3639, 0.0222], ["H", "2i", 0.3845, 0.4587, 0.6087], ["H", "2i", 0.4475, 0.357, 0.2147], ["H", "2i", 0.4277, 0.8763, 0.3121], ["H", "2i", 0.459, 0.8846, 0.65], ["H", "2i", 0.5019, 0.1145, 0.1228], ["H", "2i", 0.4709, 0.7894, 0.167], ["H", "2i", 0.4377, 0.1945, 0.5037], ["Re", "2i", 0.0292, 0.801, 0.2719], ["C", "2i", 0.0374, 0.3976, 0.6505], ["C", "2i", 0.1, 0.1161, 0.5647], ["C", "2i", 0.0701, 0.14, 0.1182], ["C", "2i", 0.1579, 0.1329, 0.7826], ["C", "2i", 0.1431, 0.2706, 0.0631], ["C", "2i", 0.3006, 0.2632, 0.0642], ["C", "2i", 0.2957, -0.0001, 0.1786], ["C", "2i", 0.3425, 0.705, 0.6322], ["C", "2i", 0.4, 0.5296, 0.6706], ["C", "2i", 0.3784, 0.1253, 0.1214], ["C", "2i", 0.3726, 0.8515, 0.2458], ["C", "2i", 0.4014, 0.3509, 0.3265], ["C", "2i", 0.4935, 0.7783, 0.6064], ["O", "2i", 0.0736, 0.5195, 0.6069], ["O", "2i", 0.1799, 0.0631, 0.4657], ["O", "2i", 0.2762, 0.087, 0.8124], ["O", "2i", 0.2504, 0.7566, 0.3264], ["O", "2i", 0.4246, 0.4888, 0.3568], ["Br", "2i", 0.2391, 0.6873, 0.0478]], "relaxed_in": "r²SCAN+rVV10", "starting_structure": "a measured one from the Crystallography Open Database"}, "ground_state": {"method": "r²SCAN+rVV10", "program": "dft", "energy_above_hull_meV_per_atom": 204, "magnetic_order": "none"}, "notes_on_the_results": {"notes": ["Holes, whose edge lies at the zone-boundary point k = (0, 0, 0.5): 13.9 mₑ at 10° from the normal to the ac plane, 49.1 at 7° from c and 96 at 2° from the normal to the bc plane, with a harmonic mean of 29.2. Their density-of-states mass, with all bands and valleys, is 13.7 mₑ. At the edge's own wavevector, the next band lies 0.07 eV lower. Among the states within 0.1 eV of the edge, that vertical distance falls to about 0.01 eV.", "A check of the slopes at some points suggests that the interpolation makes the holes about 9% too heavy.", "The remaining notes are on the crystal's structure and ground state.", "Its volume ends 7% smaller than in the measured structure from which it began. The calculation leaves out thermal and zero-point expansion."], "on_the_method": {"known_error": "We have no test on crystals of molecules or on bands as narrow as its electrons' and holes', whose masses depend strongly on the functional, and whose real carriers often hop as small polarons."}}, "run_times": {"this_property": ["r²SCAN+rVV10 single point with band energies, 4 runs (72 atoms, 18 k-points): from 14 s (bands at 42 k-points) to 2.4 min (bands at 320 k-points) on 16 vCPUs, summing to 6.0 min.", "BoltzTraP2, band interpolation and Boltzmann transport (72 atoms, 6 bands, 189 irreducible k-points): 2 s on 4 vCPUs (Intel Xeon).", "Together these used 95 vCPU-minutes."]}}